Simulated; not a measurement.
{"step": "CH3* → CH2* + H*", "covered_by": "C*, 17 in the cell, or 12.1 a nm²", "face": "Al₃Ti(110)", "about": "Part of a network of reactions for the thermal atomic layer deposition of Al3Ti on itself. The slab was cut from the crystal at rev-vdW-DF2's lattice (a = 3.833, c = 8.610 Å), and is 8.1 Å thick, with its lowest 57% of atoms held and Al outermost. In rev-vdW-DF2 it had the lowest surface energy of 23 endings of 9 low-index faces that aren't polar, each in its smallest cell, at chemical potentials midway between those of the film's equilibria with its two neighbouring solids. In rev-vdW-DF2's tests of this slab with Cl, CO and an adatom, a finer k-mesh than the energies' moved an energy of adsorption by up to 0.03 eV (1.9%), a wider cell (where the site was the same) by 0.007 eV (0.5%), and more held layers by 0.07 eV (4.5%), where the percentages are of those energies' mean size.", "method": "Plane-wave PAW DFT in our DFT code. rev-vdW-DF2 made the structures and vibrations, from starts that learned potentials proposed, and r²SCAN+rVV10, optB88-vdW and RPBE are single points on those structures. optB88-vdW is close kin to rev-vdW-DF2, so their agreement shows little. RPBE has no dispersion, so it binds large fragments too weakly, to the slab and to each other. A star marks what is adsorbed. Energies are electronic, with no zero-point energy unless they say so. PET-MAD ran with D3 dispersion. The slab is Al66Ti18, with its lowest 48 atoms held, in a cell of 1.40 nm² by 25 Å, with a dipole correction. Its k-mesh is 2×2 shifted for structures and 3×3 shifted for energies, which are extrapolated from a Gaussian smearing of 0.2 eV. Each energy had a search for lower electronic states. rev-vdW-DF2's also tested for a magnet, and the other methods have spin only where it found one. In a bond or a structure the slab's atoms are marked (s) and the layer's (l), and z is from the slab's highest atom under the layer alone. Atoms count as bonded within 1.22 times the sum of their covalent radii plus 0.1 Å, and hollows of different stacking aren't told apart. Wavenumbers are with the slab held still, so by the reduced mass the stretch of a bond to one of its atoms is too low, by up to about half where that atom is much the lighter. The layer is held still too, so the stretch of a heavy atom's bond to one of its light atoms can be several times too low. The layer's copies are spectators, and whatever the equation names is added to them. Every structure has that same count, which stay whole on the slab but are arranged anew, and its energy is taken against the layer alone, as its own search arranged it, which needn't be the lowest way. What is added can squeeze the spectators into the rest of a small cell, which can cost more than on a wide face at this coverage. Only a metal atom that is added, bare or in a complex, may bond to spectators, and not if one of its ligands is their like. Any other bond to one counts as another species, and so as another step. Whether such a layer would form, or last at a process's temperature, isn't tested here. Each reactant and product is at its lowest found, in a cell of its own with the whole layer.", "the_layer_alone_in_rev-vdW-DF2": {"copies_by_their_bonds": {"C to 4 Al and 1 Ti": 8, "C to 3 Al and 1 Ti": 6, "C to 4 Al and 2 Ti": 2, "C to 3 Al and 2 Ti": 1}, "copies_under_a_slab_atom": 11, "it_rebuilds_the_face": "It moves atoms of the slab by up to about 1.6 Å."}, "search": "The learned potential PET-MAD began 18 scans and 40 guesses with the bonds half made, tried tops in 64 further arrangements of the spectators, and refined the lowest. DFT tried 2 of its lowest paths, and a lower one may exist. Moves between sites, of the spectators too, are taken to be faster than the step.", "known_errors": ["Against 15 barriers of small molecules on Ru, Rh, Ir and NiAl, derived from measurements (three are those of functionals that match molecular beams, one of them RPBE), the mean absolute error was 0.41 eV (46% of the mean size) in rev-vdW-DF2, 0.50 (55%) in r²SCAN+rVV10, 0.35 (39%) in optB88-vdW and 0.16 (18%) in RPBE. On average rev-vdW-DF2 put the 7 from the gas 0.56 eV (77%) too low, the 5 splittings on the surface 0.29 eV (31%) too low and the 3 recombinations 0.28 eV (22%) too high. In rev-vdW-DF2, 29 differences between them of over 0.2 eV (0.87 on average) were 58% off, and 86% had the right sign. So rev-vdW-DF2 missed our pass mark (0.2 eV and 25%, with differences under 50% off and 85% right in sign). RPBE met it. Trends between faces are barely tested. No measured case had a halogen, a precursor or a large ligand, or was on Mo or a silicide.", "That check is of clean faces. Among spectators only two values were checked, water's binding among O on Ru and CO's barrier to burning among O on Rh (with 0.44 of a layer, against the measured 0.5), and the mean absolute error was 0.18 eV (20% of the mean size) in rev-vdW-DF2, 0.33 (37%) in r²SCAN+rVV10, 0.18 (21%) in optB88-vdW and 0.27 (30%) in RPBE. These are too few for a pass.", "A lower arrangement may exist. A fragment that is no step's reactant has seldom had such a start.", "Of 161 random states and tops on covered faces, a search twice as long from another seed found one lower by over 0.1 eV for 29 (18%), by 1.12 eV at most, and only a higher one for 25. It found one for 1 of the 2 that had none.", "In 14 random cases with no spin in the narrower cells, VASP's r²SCAN+rVV10 gave the saddles' heights over their two ends within 0.008 eV of this program's on average (1.0% of their mean size), and 0.04 eV at worst."], "outcome": "The top is a saddle that was converged on DFT's forces, with a negative curvature along its mode. DFT relaxations from its two sides gave the structures before and after it. Those could stop at 0.05 eV/Å, so either may be a shelf and no true minimum.", "top_above_the_reactants_eV": {"covered": {"rev-vdW-DF2": 1.16, "r²SCAN+rVV10": 1.12, "optB88-vdW": 1.21, "RPBE": 1.23, "range": "0.11 eV, 9% of their mean size (0.09 eV without RPBE)"}, "clean": {"rev-vdW-DF2": 0.98, "r²SCAN+rVV10": 0.95, "optB88-vdW": 1.08, "RPBE": 1.29}}, "top_above_the_products_eV": {"covered": {"rev-vdW-DF2": 2.68, "r²SCAN+rVV10": 2.79, "optB88-vdW": 2.84, "RPBE": 2.74, "range": "0.16 eV, 6% of their mean size (0.16 eV without RPBE)"}, "clean": {"rev-vdW-DF2": 0.83, "r²SCAN+rVV10": 0.83, "optB88-vdW": 0.91, "RPBE": 0.79}}, "reaction_energy_eV": {"clean": {"rev-vdW-DF2": 0.15, "r²SCAN+rVV10": 0.12, "optB88-vdW": 0.17, "RPBE": 0.5}}, "rise_of_the_top_from_the_clean_face_eV": {"rev-vdW-DF2": -0.39, "r²SCAN+rVV10": -0.6, "optB88-vdW": -0.4, "RPBE": -0.53, "range": "0.21 eV, 44% of their mean size (0.21 eV without RPBE)", "signs": "agree"}, "rates": {"about": "By transition-state theory, at kT/h over the highest in free energy of the top and the two sides, with no tunnelling, diffusion or count of equivalent paths. Where two fragments meet, a constant is per site, and is to be multiplied by both coverages. The adsorbate's atoms vibrate harmonically on a rigid slab, with imaginary modes and those under 50 cm⁻¹ raised to that, which understates the entropy of what is loosely bound. They leave out the layer's own vibrations and the entropy of its arrangements.", "°C": [200, 300, 400], "forward": {"rev-vdW-DF2_zero_point_change_to_the_top_eV": -0.12, "rev-vdW-DF2_prefactor_over_the_top_at_300_°C_per_s": "2.1e+12", "log10_rate_constant_per_s": {"rev-vdW-DF2": [1.3, 3.3, 4.6], "r²SCAN+rVV10": [1.7, 3.6, 4.9], "optB88-vdW": [0.7, 2.8, 4.2], "RPBE": [0.5, 2.6, 4.1], "range": [1.2, 1.0, 0.8], "range_without_RPBE": [1.0, 0.8, 0.7]}}}, "in_rev-vdW-DF2": {"apart": {"CH3*": "C to 2 Al", "CH2*": "C to 2 Al", "H*": "H to 2 Al"}, "along_the_path": {"before": {"eV_against_the_top_on_the_structures_mesh": -1.15, "parting_C1–H2_Å": 1.11, "bonded": "C to 2 Al"}, "top": {"eV_against_the_top_on_the_structures_mesh": 0.0, "parting_C1–H2_Å": 1.68, "bonded": "C to 2 Al; H to 1 Al"}, "after": {"eV_against_the_top_on_the_structures_mesh": -1.3, "parting_C1–H2_Å": 3.05, "bonded": "C to 2 Al; H to 2 Al"}}, "at_the_top": {"bonds_to_the_slab_Å": {"C1–Al(s)": [2.03, 2.04], "H2–Al(s)": [1.71]}, "own_bonds_Å": {"C1–H3": 1.1, "C1–H4": 1.1}, "bader_charge_e": "not given, as its basins were doubtful", "work_function_eV": {"the_layer_alone": 4.06, "with_it": 3.93}, "wavenumbers_cm-1": "1221i 152 375 509 529 635 845 956 1314 1498 2958 3036", "to_the_nearest_spectators_Å": ["H2–C(l) 3.04", "C1–C(l) 3.15", "C1–C(l) 3.44"]}}, "doubts": ["Some of these results are doubtful; see the notes after them."], "notes_on_the_results": {"doubts": ["CH3*, with the layer, moves an atom of the slab by about 2.03 Å, so it doesn't simply lie on the face as that was cut.", "CH2*, with the layer, moves an atom of the slab by about 2.19 Å, so it doesn't simply lie on the face as that was cut.", "In rev-vdW-DF2 1 of 2 starts of CH2* didn't stay as they were. The lowest of those moved an atom of the surface by 2.3 Å, 0.18 eV below the given state, which may be short-lived.", "H*, with the layer, moves an atom of the slab by about 1.5 Å, so it doesn't simply lie on the face as that was cut.", "The top, with the layer, moves an atom of the slab by about 2.02 Å, so it doesn't simply lie on the face as that was cut.", "The top is taken against the reactant's rearranged layer too."]}, "run_times": ["a search for a fragment's layers with the learned potential PET-MAD (108 atoms): 3,898 s on 16 vCPUs (AMD EPYC).", "anneals by molecular dynamics, and relaxations with a learned potential, and not DFT (101 atoms): 121 s on one shared H100.", "relaxations with a learned potential, and not DFT (101 atoms): 2 s on one shared H100.", "rev-vdW-DF2 relaxation of a slab in our DFT code, 5 runs (101 atoms): 63 to 143 s each on 16 vCPUs (AMD EPYC).", "rev-vdW-DF2 single point on a slab in our DFT code, with a search for lower electronic states, 6 runs (101 to 105 atoms): 20 to 369 s each on 16 vCPUs (AMD EPYC, Intel Xeon).", "a search for a fragment's poses with the learned potential PET-MAD (88 atoms): 124 s on 16 vCPUs (AMD EPYC).", "a search for a step's saddles with the learned potential PET-MAD, 2 runs (88 to 105 atoms): 1,106 to 1,152 s each on 16 vCPUs (AMD EPYC).", "a search for a fragment's poses among spectators with the learned potential PET-MAD (105 atoms): 768 s on 16 vCPUs (AMD EPYC).", "rev-vdW-DF2 search for a saddle and its ends in our DFT code, with the learned potential PET-MAD choosing the steps (105 atoms): 969 s on 16 vCPUs (Intel Xeon).", "r²SCAN+rVV10 single point on a slab in our DFT code, with a search for lower electronic states, 3 runs (101 to 105 atoms): 132 to 480 s each on 16 vCPUs (AMD EPYC, Intel Xeon).", "optB88-vdW single point on a slab in our DFT code, with a search for lower electronic states, 3 runs (101 to 105 atoms): 40 to 69 s each on 16 vCPUs (AMD EPYC, Intel Xeon).", "RPBE single point on a slab in our DFT code, with a search for lower electronic states, 3 runs (101 to 105 atoms): 55 to 117 s each on 16 vCPUs (AMD EPYC, Intel Xeon).", "rev-vdW-DF2 force constants of an adsorbate by finite differences in our DFT code (105 atoms): 441 s on 16 vCPUs (Intel Xeon)."]}